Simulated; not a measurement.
{"formula": "Nb3Ge", "space_group": "I-4", "property": "electric field gradients and quadrupole couplings", "method": {"name": "r²SCAN", "program": "dft", "known_error": "In our tests on 74 crystals, 83 quadrupole couplings of various elements lay typically 10% from the measured ones, and within 25% four times in five, though small ones can be far off."}, "notes": ["The gradients are for atoms at rest. Vzz is the tensor's principal value of largest size. A coupling is the size of eQVzz/h, for the isotope's tabulated quadrupole moment Q (Stone, IAEA, INDC(NDS)-0833, 2021). A site's number counts its element's sites in the structure's order."], "caution": "Some of these results are doubtful; see the notes after them.", "structure": {"cell": {"a": 10.37, "c": 5.208}, "sites": [["Nb", "8g", 0.0109, 0.1456, 0.2308], ["Nb", "8g", 0.0813, 0.5955, 0.0171], ["Nb", "8g", 0.1957, 0.7156, 0.4898], ["Ge", "8g", 0.023, 0.2091, 0.7303]], "relaxed_in": "r²SCAN", "starting_structure": "a calculated one from the Alexandria database"}, "values": {"sites": {"Nb1": {"Vzz_1e21_V_per_m2": -7.56, "asymmetry": 0.91, "Vzz_axis": "at 56° to its shortest bond (to Ge)", "isotope": "93Nb", "quadrupole_coupling_size_MHz": 58.5, "highest_NQR_line_MHz": 9.07}, "Nb2": {"Vzz_1e21_V_per_m2": 6.16, "asymmetry": 0.58, "Vzz_axis": "at 18° to its shortest bond (to Nb)", "isotope": "93Nb", "quadrupole_coupling_size_MHz": 47.7, "highest_NQR_line_MHz": 7.73}, "Nb3": {"Vzz_1e21_V_per_m2": -4.2, "asymmetry": 0.94, "Vzz_axis": "at 81° to its shortest bond (to Ge)", "isotope": "93Nb", "quadrupole_coupling_size_MHz": 32.5, "highest_NQR_line_MHz": 5.0}, "Ge": {"Vzz_1e21_V_per_m2": 6.17, "asymmetry": 0.4, "isotope": "73Ge", "quadrupole_coupling_size_MHz": 29.2, "highest_NQR_line_MHz": 4.81}}}, "ground_state": {"method": "r²SCAN", "program": "dft", "energy_above_hull_meV_per_atom": 36, "magnetic_order": "none"}, "notes_on_the_results": {"notes": ["By Löwdin's projections, Nb1's d orbitals hold 4.32 electrons, and dxy + dx²−y² − (dxz + dyz)/2 − dz² is −0.09, with z along the axis of Vzz; Nb2's d orbitals hold 4.28 electrons, and dxy + dx²−y² − (dxz + dyz)/2 − dz² is −0.14, with z along the axis of Vzz; Nb3's d orbitals hold 4.26 electrons, and dxy + dx²−y² − (dxz + dyz)/2 − dz² is −0.09, with z along the axis of Vzz. These counts move charge from anions to cations, so they compare only between sites with like neighbours, and to about 0.03 electron. A positive imbalance makes Vzz more positive, but uneven p orbitals, which aren't counted, often outweigh it.", "At Ge, a coarser mesh of k-points may change the gradient by up to a quarter, or by 0.04 × 10²¹ V/m² where it is small.", "Where the asymmetry is near 1, Vzz's sign and axis say little.", "The remaining notes are on the crystal's structure and ground state.", "Another structure of this formula, one from the Materials Project in space group P4_2/n, lies 28 meV per atom below the crystal."]}, "run_times": {"this_property": ["r²SCAN single point with electric field gradients, 2 runs (16 atoms): 18 s (320 k-points) and 30 s (648 k-points) on 16 vCPUs (AMD EPYC).", "r²SCAN single point (16 atoms, 320 k-points): 27 s on 16 vCPUs (AMD EPYC).", "Together these used 20 vCPU-minutes."]}}